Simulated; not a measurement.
{"formula": "V2Ru3Zn", "space_group": "P4/mmm", "property": "surface energy and work function", "of": {"face": "(1 0 0)", "termination": "half a plane of V2Zn, with 3 Ru at 1.50 Å beneath it as cut"}, "method": {"name": "r²SCAN on a slab", "program": "dft", "known_error": "In our r²SCAN tests on four faces of Fe and Ni, work functions were 0.25 to 1.0 eV too low, and Fe's mean surface energy matched measurement; other magnets' are untested."}, "notes": ["The slab was started in the crystal's magnetic order, and no other was tried at the face.", "The surface stress is rough: in our test on one face of a metal, it went from 0.8 to 1.9 N/m with the mesh and the thickness.", "The cut leaves half of one plane on each side, and a face that ends in a whole plane can have very different values.", "The cut breaks 29.9 V–Ru (2.50 to 2.63 Å), 14.9 Ru–Zn (2.65 Å), 11.2 Ru–Ru (2.99 Å), 7.5 V–V (2.99 Å), 3.7 V–Zn (2.92 Å) and 3.7 Zn–Zn (2.99 Å) bonds per nm², for the two new faces together.", "The slab is bare and stoichiometric. A learned potential (PET-OMat) chose its cut and starting positions, from which r²SCAN relaxed it. A reconstruction may have been missed, and no other thickness was tried."], "caution": "The crystal's structure or ground state is in some doubt; see the notes after the results.", "values": {"surface_energy_J_per_m2": 2.92, "work_function_eV": 4.0, "tensile_surface_stress_averaged_over_directions_N_per_m": 1.6, "outer_atoms_move_out_from_slab_middle_A": {"V": -0.12, "Zn": -0.12}}, "structure": {"cell": {"a": 2.992, "c": 8.955}, "sites": [["V", "2g", 0, 0, 0.1744], ["Ru", "1c", 0.5, 0.5, 0], ["Ru", "2h", 0.5, 0.5, 0.3221], ["Zn", "1b", 0, 0, 0.5]], "relaxed_in": "r²SCAN", "starting_structure": "a calculated one from the Open Quantum Materials Database", "slab": {"atoms": 48, "thickness_A": 12.0, "surface_cell": {"a": 2.99, "b": 17.91, "gamma": 90.0}}}, "ground_state": {"method": "r²SCAN", "program": "dft", "energy_above_hull_meV_per_atom": 0, "magnetic_order": "ferromagnetic", "kind_of_order_is_decided_in_this_method": false}, "notes_on_the_results": {"notes": ["Another cut of this face gives 2.84 J/m², as the mean of its two sides.", "Another cut of this face gives 2.86 J/m².", "The remaining notes are on the crystal's structure and ground state.", "DFT often gives a metal weak moments that the real one lacks, so this one's may not be real."]}, "run_times": {"this_property": ["The learned potential PET-OMat, first guess at the structure, which DFT may not use (6 atoms): 8 s on 4 vCPUs (Intel Xeon).", "The learned potential PET-OMat, screening and relaxations of candidate slabs, 3 runs (at most 96 atoms): from 31 s (1 face) to 99 s (14 faces) on 16 vCPUs, summing to 2.8 min.", "r²SCAN relaxation in a fixed cell, 6 runs (spin-polarised, cell with vacuum): from 30 s (12 atoms, 169 k-points, 4 steps) to 6.9 min (48 atoms, 39 k-points, 5 steps) on 16 vCPUs (Intel Xeon), summing to 17 min.", "r²SCAN single point, 2 runs: 20 s (6 atoms, 2,888 k-points) and 59 s (12 atoms, 361 k-points, cell with vacuum) on 4 vCPUs (Intel Xeon).", "r²SCAN single point, 12 runs (spin-polarised): from 20 s (6 atoms, 2,888 k-points) to 4.3 min (48 atoms, 76 k-points, cell with vacuum) on 16 vCPUs (Intel Xeon), summing to 17 min.", "Together these used 9.9 vCPU-hours.", "These runs were for 5 cuts of its faces together."]}}